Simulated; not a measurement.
{"material": "amorphous Al₂O₃", "defect": "La in place of Al", "method": "These results are calculated by density functional theory, in the hybrid HSE06 unless a key names another functional. The film is modelled by 6 periodic cells, with no surface, which were chosen from 8 for a low energy and a wide gap. First the learned potential PET-MAD-S 1.6 quenched them from the melt at about 60 K/ps, with springs to keep hot anions from pairing. r²SCAN then aged each by keeping whichever of over 100 local disturbances lowered it, and r²SCAN+rVV10 relaxed it to zero stress. Plain r²SCAN then relaxed its atoms once more. Each site is a random Al atom of a cell. The film only relaxes about the defect, and isn't melted or annealed with it, so an impurity that was there during growth may be bonded otherwise. Our plane-wave PAW DFT code relaxed each charge at fixed volume and spin, first in r²SCAN (500 eV) from distorted starts and from the neighbouring charges' structures, and then in HSE06 (450 eV) from the best of those, at the k-point (¼, ¼, ¼), with Γ too for the band edges. Spin–orbit coupling and zero-point motion are left out. Charged cells have Kumagai and Oba's correction, and vertical levels that of Gake et al., both in our own code, with the film's dielectric constants from perturbation theory in r²SCAN, at Γ in one to three of its cells.", "known_error": "In our tests, mostly on vacancies, H and main-group guests in oxides and nitrides, a site's thermodynamic level in HSE06 moved by 0.05 eV in VASP at the same structures (root mean square), by 0.2 in a cell four times as large, and by 0.2 with 60% more starts, which moved a mean of six sites by 0.1. Most hardly moved, and a few by 1 eV or more. Those starts moved HSE06's vertical levels by 0.4 eV, and formation energies in both HSE06 and r²SCAN by 0.2, apart from two sites in Si₃N₄. Where we compared them, HSE06's gaps of such cells lay from about 1.5 eV under measured ones (SiO₂ and AlN) to about 1 over (Nb₂O₅), so whether a level near an edge is in a real film's gap isn't settled.", "check_against_measurements": "In HSE06, eleven vertical levels in amorphous oxides were 0.9 eV from measured absorption, photoemission and detrapping energies (root mean square), which misses our bar of 0.6, though an absorption also has the attraction that these leave out. The error in a change was 1.2 eV, against 2.1 for predicting none. HSE06's thermodynamic levels in two silicate glasses failed against redox potentials in melts: under 80% of pairs were in order, and changes were worse than predicting none. A melt compensates each charge and these cells don't, and the errors follow the defect's charge, by about 1 eV for each unit.", "definitions": "A level is the Fermi level at which two relaxed charges are equal in energy, whatever barrier lies between them. A vertical level keeps the atoms of its first charge, and has no attraction between electron and hole. Each method's edges are its own highest filled and lowest empty levels of the same cell with nothing added. They can be tail states, and they and the film's own traps can lie on the miscoordinated atoms that a fast quench leaves. U is the level at which a charge gains an electron less that at which it loses one. It is given only at sites where every carrier is on or beside the defect, and the spin on the La changes in both steps with no bond between anions made or broken, so its mean needn't be the difference of the mean levels. A carrier counts as spread if under about half of it lies in a sphere of 15 atoms' volume. So small a cell can't hold a shallow, hydrogen-like state. A state with no unpaired electron is spin-restricted. Each method has its own state of each charge, which is the lowest that it found, except that one with a spread carrier has to be 0.7 eV lower to count, and one with a carrier trapped elsewhere 0.5 eV. Charges that weren't tried can be lower, as the film itself can trap further carriers. A bond is any contact within 0.45 Å of the covalent radii's sum that no third atom bridges at over 80°. Formation energies have the Fermi level at the method's own valence edge, and exchange atoms with double hcp La and fcc Al. They leave out what the glass itself gained, where undoing the defect shows a gain. If the La held all the change, its formal valence would be the charge plus 3. An atom's spin or share is that in its Voronoi cell.", "charges_tried": ["+1", "0", "−1"], "site": "5 of 6", "place_angstrom": [0.0, 8.19, 3.4], "bonds_of_the_Al_that_was_there_in_r2scan": "O at 1.68, O at 1.77, O at 1.80, O at 1.83 Å", "the_host_cells_atoms_by_number_of_bonds_in_r2scan": {"Al": {"4": 24, "5": 18, "6": 2}, "O": {"2": 4, "3": 58, "4": 4}}, "structure_before_relaxing_made_from_the_r2scan_host": {"lattice_angstrom": [[10.76, 0.053, -0.124], [0.053, 10.451, 0.085], [-0.123, 0.085, 10.452]], "positions_angstrom": {"Al1": [5.57, 2.21, 2.63], "Al2": [6.56, 7.58, 10.44], "Al3": [8.26, 2.24, 7.97], "Al4": [1.29, 0.27, 4.81], "Al5": [3.82, 8.8, 1.04], "Al6": [1.55, 2.89, 6.32], "Al7": [9.18, 9.46, 0.87], "Al8": [4.74, 8.93, 8.48], "Al9": [1.46, 7.59, 5.53], "Al10": [5.71, 5.03, 8.74], "Al11": [4.79, 2.95, 6.31], "Al12": [0.52, 2.79, 3.82], "Al13": [7.01, 4.79, 1.19], "Al14": [9.42, 7.19, 7.05], "Al15": [5.37, 8.27, 4.06], "Al16": [2.75, 3.85, 2.06], "Al17": [10.48, 10.25, 8.64], "Al18": [10.44, 5.08, 5.86], "Al19": [2.83, 6.94, 2.74], "Al20": [4.54, 10.47, 5.92], "Al21": [7.46, 10.22, 8.78], "Al22": [10.41, 4.63, 1.31], "Al23": [8.62, 9.51, 6.16], "Al24": [3.4, 6.16, 10.21], "Al25": [3.14, 4.82, 4.74], "Al26": [3.12, 3.59, 9.37], "Al27": [5.78, 2.25, 10.0], "Al28": [2.93, 1.21, 8.31], "Al29": [8.92, 5.18, 9.27], "Al30": [6.13, 7.31, 6.44], "Al31": [8.54, 0.95, 3.16], "Al32": [6.01, 5.14, 3.85], "Al33": [3.06, 6.56, 7.48], "Al34": [6.32, 10.14, 1.97], "Al35": [1.05, 0.19, 1.58], "Al36": [1.97, 8.87, 8.66], "Al37": [7.49, 4.44, 6.65], "Al38": [0.41, 7.01, 9.93], "Al39": [7.26, 1.35, 5.45], "Al40": [3.32, 0.72, 3.01], "Al41": [8.61, 3.69, 3.66], "Al42": [7.81, 7.52, 2.64], "Al43": [0.09, 2.44, 9.64], "O44": [5.49, 1.46, 5.67], "O45": [1.37, 1.04, 3.14], "O46": [6.76, 8.82, 3.2], "O47": [6.01, 1.39, 1.1], "O48": [0.59, 1.65, 5.54], "O49": [2.71, 6.13, 5.79], "O50": [1.42, 7.17, 3.69], "O51": [3.29, 5.27, 3.04], "O52": [8.05, 2.66, 6.27], "O53": [7.42, 4.56, 4.71], "O54": [8.45, 0.11, 4.7], "O55": [7.04, 1.45, 9.08], "O56": [8.14, 3.91, 8.41], "O57": [0.55, 8.76, 9.71], "O58": [2.18, 8.19, 7.05], "O59": [5.66, 6.67, 4.78], "O60": [8.12, 8.06, 0.96], "O61": [2.06, 6.72, 9.09], "O62": [5.58, 8.93, 0.88], "O63": [3.78, 5.03, 8.49], "O64": [10.69, 9.37, 1.88], "O65": [9.83, 6.63, 8.74], "O66": [9.94, 9.14, 7.24], "O67": [5.09, 0.41, 3.1], "O68": [5.96, 3.98, 10.24], "O69": [1.73, 2.61, 9.02], "O70": [7.2, 2.04, 3.66], "O71": [0.63, 9.15, 4.82], "O72": [3.06, 0.19, 4.79], "O73": [4.6, 7.49, 7.51], "O74": [3.69, 2.42, 2.53], "O75": [8.96, 9.92, 9.63], "O76": [0.31, 1.04, 0.32], "O77": [3.44, 9.02, 9.66], "O78": [9.87, 1.58, 8.32], "O79": [6.56, 5.89, 7.41], "O80": [1.49, 0.12, 8.21], "O81": [6.68, 6.2, 2.35], "O82": [2.82, 10.17, 1.64], "O83": [3.09, 4.43, 0.42], "O84": [3.17, 2.38, 6.88], "O85": [5.46, 9.03, 5.64], "O86": [3.96, 8.22, 3.06], "O87": [7.87, 7.94, 6.38], "O88": [8.11, 0.08, 1.75], "O89": [8.69, 4.37, 1.95], "O90": [10.12, 4.03, 10.1], "O91": [0.2, 6.18, 1.0], "O92": [7.58, 5.92, 10.23], "O93": [5.14, 6.53, 10.01], "O94": [4.21, 10.43, 7.67], "O95": [2.98, 7.2, 1.03], "O96": [8.94, 5.47, 6.64], "O97": [10.19, 4.22, 4.36], "O98": [4.72, 4.14, 5.0], "O99": [0.75, 4.2, 7.04], "O100": [7.59, 0.22, 7.0], "O101": [0.03, 6.78, 6.06], "O102": [9.26, 7.51, 3.5], "O103": [5.93, 3.94, 2.46], "O104": [5.82, 3.59, 7.51], "O105": [4.11, 2.1, 9.4], "O106": [0.99, 3.67, 2.22], "O107": [6.44, 8.82, 8.99], "O108": [2.01, 3.51, 4.68], "O109": [9.7, 2.19, 3.15], "La110": [0.0, 8.19, 3.4]}}, "gap_in_hse06_ev": 5.31, "gap_in_r2scan_ev": 4.22, "levels": [{"charges": "+1/0", "above_valence_edge_in_hse06_ev": 0.47, "below_conduction_edge_in_hse06_ev": 4.84, "above_valence_edge_in_r2scan_ev": -0.25, "notes_on_hse06": ["Here a carrier lies mainly on the film's atoms beyond the defect's first neighbours at charge +1, in a trap that the film has anyway or that the defect made."]}, {"charges": "0/−1", "above_valence_edge_in_hse06_ev": 5.6, "below_conduction_edge_in_hse06_ev": -0.28, "above_valence_edge_in_r2scan_ev": 4.42, "notes_on_hse06": ["Here it lies above the conduction edge, so charge −1 is at best metastable."]}], "vertical_levels": [{"from_charge": "−1", "to_charge": "0", "above_valence_edge_in_hse06_ev": 3.23, "below_conduction_edge_in_hse06_ev": 2.08}], "states_in_hse06": [{"charge": "+1", "unpaired_electrons": 1, "carriers": "some trapped elsewhere in the film", "lowest_of_the_charges_tried_at_fermi_levels": "below 0.47 eV", "formation_energy_in_r2scan_ev": -0.1, "correction_included_in_hse06_ev": 0.61, "bonds_of_the_added_La": "O at 2.27, O at 2.29, O at 2.35, O at 2.44, O at 2.45, O at 2.93 Å", "atoms_with_most_spin": [{"atom": "O104", "spin": 0.58, "from_the_added_atom_angstrom": 7.6, "bonds": "Al at 1.77, Al at 1.97, Al at 2.12 Å"}, {"atom": "O79", "spin": 0.38, "from_the_added_atom_angstrom": 6.3, "bonds": "Al at 1.85, Al at 1.87, Al at 1.89 Å"}], "other_minima": [{"uncorrected_energy_over_this_in_hse06_ev": 0.18, "unpaired_electrons": 1}], "unpaired_electrons_tried_in_either_method": [1], "starts": {"HSE06": 4, "r²SCAN": 12}, "largest_force_ev_per_angstrom": 0.042, "relaxed_positions_of_atoms_that_moved_over_0.15_angstrom": {"Al9": [1.55, 7.49, 5.72], "Al10": [5.84, 5.23, 8.92], "Al15": [5.37, 8.68, 3.99], "Al19": [3.24, 6.85, 2.85], "Al22": [10.44, 4.52, 1.17], "Al25": [2.89, 5.01, 4.77], "Al29": [8.94, 5.16, 8.97], "Al30": [6.05, 7.36, 6.29], "Al32": [5.67, 5.06, 4.03], "Al33": [3.12, 6.51, 7.71], "Al41": [8.6, 4.81, 3.63], "Al42": [7.58, 7.45, 2.53], "O49": [2.55, 5.91, 6.21], "O50": [1.96, 6.66, 4.03], "O51": [3.64, 5.16, 3.07], "O53": [7.26, 4.69, 4.79], "O58": [2.18, 8.1, 7.24], "O59": [5.55, 6.81, 4.59], "O60": [8.27, 8.06, 1.01], "O61": [2.06, 6.55, 9.25], "O63": [3.88, 5.01, 8.6], "O64": [10.66, 9.48, 1.77], "O67": [5.07, 0.15, 3.14], "O70": [7.04, 1.87, 3.66], "O71": [0.94, 8.96, 4.81], "O74": [3.81, 2.39, 2.65], "O79": [6.43, 5.78, 7.25], "O81": [6.48, 6.41, 1.7], "O83": [3.21, 4.37, 0.53], "O86": [3.98, 8.37, 3.01], "O89": [8.71, 4.52, 1.83], "O90": [10.16, 4.07, 9.94], "O92": [7.47, 5.9, 9.87], "O93": [5.08, 6.64, 9.93], "O96": [8.94, 5.45, 6.85], "O98": [4.51, 4.24, 5.13], "O99": [0.54, 3.93, 7.1], "O102": [8.72, 6.6, 3.5], "O103": [6.06, 4.06, 2.54], "O104": [5.8, 3.75, 7.41], "O108": [1.89, 3.59, 4.66], "O109": [9.84, 2.11, 2.87], "La110": [-0.04, 7.49, 3.11]}}, {"charge": "0", "unpaired_electrons": 0, "lowest_of_the_charges_tried_at_fermi_levels": "above 0.47 eV", "formation_energy_in_r2scan_ev": -0.34, "bonds_of_the_added_La": "O at 2.27, O at 2.29, O at 2.33, O at 2.45, O at 2.45, O at 2.90, O at 3.17 Å", "other_minima": [{"uncorrected_energy_over_this_in_hse06_ev": 0.23, "unpaired_electrons": 0}], "unpaired_electrons_tried_in_either_method": [0], "starts": {"HSE06": 3, "r²SCAN": 10}, "largest_force_ev_per_angstrom": 0.031, "relaxed_positions_of_atoms_that_moved_over_0.15_angstrom": {"Al9": [1.53, 7.49, 5.7], "Al15": [5.4, 8.5, 4.05], "Al19": [3.24, 6.86, 2.86], "Al22": [10.41, 4.53, 1.18], "Al25": [2.92, 4.97, 4.79], "Al29": [8.93, 5.18, 9.01], "Al32": [5.67, 5.0, 4.05], "Al33": [3.08, 6.51, 7.7], "Al41": [8.56, 4.79, 3.65], "Al42": [7.55, 7.44, 2.51], "O49": [2.55, 5.93, 6.17], "O50": [1.93, 6.69, 4.0], "O51": [3.64, 5.17, 3.1], "O53": [7.24, 4.67, 4.82], "O58": [2.13, 8.09, 7.23], "O59": [5.56, 6.76, 4.64], "O60": [8.28, 8.05, 1.01], "O61": [2.06, 6.58, 9.26], "O70": [7.09, 1.91, 3.66], "O71": [0.92, 8.97, 4.81], "O81": [6.44, 6.41, 1.7], "O86": [4.01, 8.38, 3.04], "O89": [8.7, 4.49, 1.85], "O90": [10.17, 4.07, 9.96], "O92": [7.56, 5.89, 9.99], "O93": [5.09, 6.59, 9.88], "O95": [3.09, 7.15, 1.16], "O96": [8.94, 5.44, 6.84], "O98": [4.51, 4.19, 5.17], "O99": [0.57, 3.94, 7.08], "O101": [-0.06, 6.72, 5.92], "O102": [8.68, 6.58, 3.5], "O103": [6.04, 4.04, 2.54], "O109": [9.87, 2.07, 2.85], "La110": [-0.08, 7.49, 3.12]}}, {"charge": "−1", "unpaired_electrons": 1, "carriers": "on or beside the defect", "formation_energy_in_r2scan_ev": 4.08, "correction_included_in_hse06_ev": -0.15, "bonds_of_the_added_La": "O at 2.10, O at 2.37, O at 2.49, O at 2.58, O at 2.80, O at 2.86, Al at 3.04 Å", "atoms_with_most_spin": [{"atom": "Al19", "spin": 0.41, "from_the_added_atom_angstrom": 3.0, "bonds": "O at 1.77, O at 1.78, O at 1.79, O at 1.86, La at 3.04 Å"}, {"atom": "La110", "spin": 0.24}], "other_minima": [{"uncorrected_energy_over_this_in_hse06_ev": -0.19, "unpaired_electrons": 1, "carriers": "some trapped elsewhere in the film"}], "unpaired_electrons_tried_in_either_method": [1], "starts": {"HSE06": 2, "r²SCAN": 11}, "largest_force_ev_per_angstrom": 0.026, "relaxed_positions_of_atoms_that_moved_over_0.15_angstrom": {"Al6": [1.65, 3.16, 6.29], "Al9": [1.35, 7.78, 5.79], "Al16": [2.74, 3.88, 2.31], "Al18": [10.28, 5.02, 5.93], "Al19": [2.97, 6.99, 2.88], "Al22": [10.35, 4.52, 1.19], "Al24": [3.51, 6.03, 10.38], "Al25": [3.02, 5.12, 4.87], "Al26": [3.18, 3.5, 9.59], "Al29": [8.95, 5.15, 8.98], "Al32": [5.8, 5.01, 4.02], "Al33": [3.03, 6.3, 7.75], "Al42": [7.61, 7.48, 2.52], "Al43": [0.12, 2.45, 9.48], "O48": [0.73, 1.79, 5.44], "O49": [2.61, 5.12, 6.56], "O50": [2.31, 6.85, 4.62], "O51": [3.51, 5.3, 3.11], "O56": [8.08, 3.77, 8.43], "O58": [2.1, 7.91, 7.31], "O61": [2.06, 6.49, 9.34], "O63": [3.87, 4.92, 8.78], "O64": [10.64, 9.49, 1.79], "O71": [0.79, 9.17, 4.91], "O73": [4.51, 7.39, 7.41], "O81": [6.51, 6.4, 1.73], "O83": [3.13, 4.33, 0.63], "O86": [4.0, 8.41, 3.04], "O92": [7.6, 5.86, 10.0], "O95": [3.25, 7.14, 1.14], "O96": [8.88, 5.47, 6.87], "O99": [0.34, 3.91, 7.11], "O102": [8.79, 6.88, 3.55], "O108": [1.95, 3.73, 4.55], "La110": [-0.02, 7.43, 3.19]}}]}